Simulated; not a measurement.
{"material": "amorphous Hf₆₄Sr₃₆ oxide", "nominal_atomic_percent": {"Hf": 24.24, "O": 62.12, "Sr": 13.64}, "how_its_cells_were_made": "The learned potential PET-MAD-S 1.6 cooled 6 melts of about 99 atoms (starting temperature 4400 to 4500 K) at 97 to 290 K/ps, with its pressure corrected to DFT's, to 45% of their starting temperature, and then to 300 K in a few ps. VASP, in r²SCAN+rVV10 without spin, then relaxed each glass's atoms and volume at 0 K. Springs kept the hot anions from pairing. So fast a quench leaves more disorder than a real glass has, and the composition may really crystallise or unmix.", "cell": "Number 2 of 6. One cell's values scatter about the glass's.", "atoms_in_the_cell": {"Hf": 24, "O": 61, "Sr": 13}, "structure": {"method": "A learned potential's quench, last relaxed in r²SCAN+rVV10 by our DFT code.", "cubic_cell_side_angstrom": 11.258, "positions_angstrom": {"Hf": [[4.39, 1.85, 7.28], [1.14, 2.38, 7.72], [6.42, 4.88, 6.27], [6.16, 0.88, 1.27], [4.06, 6.57, 3.7], [6.43, 7.82, 5.11], [7.33, 7.39, 8.79], [11.1, 4.34, 2.16], [2.67, 6.04, 0.26], [10.43, 8.34, 7.65], [3.95, 3.26, 10.26], [10.56, 7.88, 1.85], [9.26, 9.82, 4.22], [6.17, 10.88, 4.28], [0.95, 0.93, 11.25], [0.82, 8.01, 4.63], [3.02, 2.3, 1.86], [5.42, 4.7, 1.56], [5.08, 2.83, 4.27], [1.32, 8.85, 9.88], [9.37, 1.35, 2.1], [6.75, 10.09, 7.44], [7.17, 3.7, 9.1], [9.46, 2.2, 10.44]], "O": [[4.65, 3.62, 6.19], [6.48, 5.57, 8.32], [2.78, 8.76, 8.49], [5.49, 9.64, 5.79], [6.36, 10.4, 0.37], [2.97, 2.42, 8.68], [10.17, 0.26, 3.63], [9.19, 9.35, 2.04], [9.78, 6.06, 1.64], [3.21, 5.16, 9.81], [1.78, 0.65, 1.85], [11.03, 5.02, 4.08], [2.5, 1.23, 6.58], [5.52, 1.18, 5.43], [2.39, 6.65, 4.75], [4.53, 1.52, 0.22], [10.24, 0.43, 0.32], [10.15, 7.98, 3.95], [7.95, 1.7, 0.61], [8.17, 1.71, 9.03], [4.96, 11.21, 2.73], [5.06, 6.39, 5.54], [6.88, 3.72, 4.66], [9.46, 3.04, 3.1], [10.94, 8.46, 11.25], [2.66, 8.01, 11.22], [11.25, 9.87, 8.67], [7.36, 9.14, 3.87], [2.14, 2.47, 11.15], [0.88, 5.48, 0.77], [11.22, 1.77, 9.34], [0.29, 7.17, 6.4], [5.42, 2.76, 8.79], [1.48, 3.36, 2.62], [1.84, 9.7, 4.64], [1.16, 7.96, 2.6], [5.09, 0.07, 7.92], [5.56, 2.77, 2.27], [10.6, 2.77, 0.88], [7.9, 3.75, 7.16], [7.53, 0.7, 3.06], [4.89, 8.35, 3.57], [4.11, 6.46, 1.62], [5.94, 4.21, 10.92], [9.19, 6.81, 8.16], [11.01, 1.93, 6.31], [1.99, 10.69, 10.6], [3.58, 4.12, 0.93], [3.27, 2.03, 3.87], [8.89, 4.07, 10.1], [4.22, 4.57, 3.55], [7.93, 10.97, 5.75], [7.89, 7.5, 10.66], [7.26, 8.22, 6.81], [7.7, 6.19, 5.45], [10.38, 9.58, 5.94], [0.49, 7.22, 8.97], [6.45, 6.05, 2.61], [5.96, 8.89, 8.87], [8.54, 9.59, 8.4], [1.13, 4.24, 7.22]], "Sr": [[1.96, 4.19, 4.82], [10.15, 5.15, 6.52], [10.13, 6.12, 10.42], [2.89, 9.62, 2.18], [2.42, 6.37, 7.74], [9.85, 0.23, 7.62], [3.22, 10.02, 6.6], [8.58, 2.08, 5.26], [4.4, 10.26, 10.04], [6.71, 8.23, 1.55], [8.47, 5.26, 3.47], [8.84, 9.84, 10.84], [1.15, 0.79, 4.44]]}}, "density": {"method": "The volume that VASP's r²SCAN+rVV10 gave after the learned potential's quench.", "known_error": "It was 4% from the measured density (root mean square) in 45 oxide glasses and dense films.", "g_per_cm3": 7.45}, "thermal_conductivity": {"method": "Calculated by the harmonic theory of Allen and Feldman, in r²SCAN+rVV10 without spin, by our plane-wave PAW DFT code. That relaxed the cell's atoms again at its volume, to 0.003 eV/Å, and found its force constants by perturbation theory, at 500 eV and Γ. They were interpolated to 4×4×4 wavevectors, with the long-ranged forces of the Born charges. A mode's diffusivity sums its couplings to the others by the heat flux, and we gave that sum's delta function a Gaussian's standard deviation of 0.98 meV, which is four spacings of the lower half of the modes. The modes have Bose–Einstein statistics, and the structure is frozen at every temperature. Anharmonicity, the long free paths of sound waves, any electrons' heat and a film's interfaces are left out.", "known_error": "It usually reads low, and it failed its check on films. For about 55 bulk oxide glasses at room temperature, it gave a median 0.8 of the measured value, and 0.65 to 1.1 for eight in ten. About a quarter of those were measured as diffusivities, which we multiplied by our own heat capacities. For 19 oxide and nitride films the median was 0.8 too, but that range was 0.5 to 1.6, and it predicted the changes between one laboratory's films no better than assuming none. In–Zn and In–Ga–Zn oxides read 0.45 to 0.75, and no oxide of Hf or Zr could be checked. Other temperatures are nearly unchecked, and the cold values can be much lower still, as Si₃N₄'s was at 100 K.", "at_300_k_w_per_m_k": 0.683, "along_x_y_and_z_at_300_k_w_per_m_k": [0.646, 0.681, 0.721], "by_temperature_w_per_m_k": {"100 K": 0.388, "150 K": 0.504, "200 K": 0.585, "250 K": 0.643, "300 K": 0.683, "400 K": 0.731, "500 K": 0.758, "600 K": 0.774}}, "dielectric_response": {"method": "Perturbation theory in r²SCAN+rVV10 by our DFT code, on a shifted 2×2×2 mesh, with the ions' part from the harmonic modes at Γ. One soft mode can dominate that part in a cell.", "known_error": "These weren't themselves checked against measurements. In 356 oxide cells both constants were a median 2% above those of a method in VASP, whose static constant erred by about 25% against measured oxides. That one was 1.6 to 1.8 times too high for five of nine films with much La or Zr, and only 0.4 to 0.6 of the four highest measured constants, those of Nb₂O₅, SrTa₂O₆, LaLuO₃ and a bismuth borate.", "electronic_dielectric_constant": 3.77, "static_dielectric_constant": 17.2, "mean_born_charges_e": {"Hf": 4.6, "O": -2.35, "Sr": 2.56}}, "notes_on_the_results": {"remarks": ["1 of the 6 melts showed Bragg peaks at first, and ended amorphous only when cooled again, faster."]}, "run_times": ["r²SCAN+rVV10 relaxation, perturbation theory with a field and Allen–Feldman sums in our DFT code (98 atoms): 616 s on 16 vCPUs (AMD EPYC)."]}